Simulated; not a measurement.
{"reaction": "Sb(NEtMe)3 + NH3 → Sb(NH2)(NEtMe)2 + HNEtMe", "what": "Exchange of NEtMe in tris(ethylmethylamido)antimony with NH3, in the gas", "ligands": {"NEtMe": "ethylmethylamido", "NH2": "amido"}, "about": "Each species is calculated as one uncharged molecule in vacuum, in its lowest form found, whatever its form in a real solid, liquid or vapour. Molecules are chosen to fill series, and some have never been made.", "series": ["Exchange of NEtMe in M(NEtMe)3 with NH3, in the gas", "Exchange of X in SbX3 with NH3, in the gas"], "method": {"program": "The DFT code, in Gaussian basis sets, with all electrons and scalar relativity (X2C).", "structures": "Shapes, conformers and spins were searched with the learned potential OrbMol-v2. The lowest few of each spin were then relaxed in PBE0-D3(BJ), which also gave the harmonic vibrations. That used x2c-TZVPPall on C and H, and the energies' basis on other atoms.", "energies": "Single points on those structures, each with a search for lower electronic states, in x2c-TZVPPall (quadruple zeta from K on) with added diffuse functions, and with no counterpoise correction. Open shells are unrestricted, and so is a singlet where that lowers it. Each species has the spin that is lowest in ωB97M-V, which is the main method. ωB97M(2) is a double hybrid.", "CCSD(T)": "On restricted Hartree–Fock orbitals, in x2c-TZVPPall, plus MP2's change on going to x2c-QZVPPall with added diffuse functions. Hf to Hg instead have cc-pwCVTZ-PP and cc-pwCVQZ-PP, with core potentials. The valence is correlated, with any shells just under it, and the rest is frozen. It isn't extrapolated to a complete basis.", "thermal_terms": "An ideal gas at 1 bar, of rigid rotors with PBE0-D3(BJ)'s unscaled harmonic vibrations. The entropy of modes under about 100 cm⁻¹ is damped by Grimme's formula. Only one conformer counts, so entropies and free energies of floppy molecules are rough. All the methods share these terms, and the spin–orbit shift.", "charges_and_bond_orders": "Intrinsic charges and spin populations come from the DFT code's own form of intrinsic atomic orbitals, and bond orders are Wiberg–Mayer indices in similar orbitals.", "spin_orbit_coupling": "Its shift is that of self-consistent two-component PBE0, in a triple-zeta basis with spin–orbit core potentials on heavy atoms. A light degenerate radical has its first-order lowering instead, and a free F, Cl or Br atom has its hydride's shift plus that lowering (an atom's from the DFT code's built-in PBE atom)."}, "check_against_measurements": "This reaction counts as unchecked, as the check had too few cases like it. On 30 measured exchange enthalpies (nearly all the mean, per ligand, of replacing all of a centre's halides, methyls or hydrides with HF or water), ωB97M-V is off by a mean of 5 kJ/mol (11%), and passes the marks that were set beforehand.", "check_of_the_search": "Of 139 random reactions that were searched again, with 2.5 times the effort and other random starts, 0 of 263 species and 2 of 32 saddles came out over 4 kJ/mol lower. The largest fall in a barrier was 41 kJ/mol (13%). The reaction enthalpies moved by a mean of 0.1 kJ/mol (0.04%). That leaves out 1 whose repeat hadn't ended.", "products_less_reactants": {"enthalpy_at_298_K_kJ_per_mol": {"ωB97M-V": 4.9, "PBE0-D3(BJ)": 5.1, "r²SCAN-D4": 3.0, "ωB97M(2)": 5.7, "CCSD(T)": 6.6}, "agreement": "The 5 values leave its sign open, as at least one is within 4 kJ/mol of zero. They span 4 kJ/mol, or 72% of ωB97M-V's.", "its_parts_kJ_per_mol": {"ωB97M-V electronic energy": 4.0, "spin–orbit shift": 0.0, "PBE0-D3(BJ) zero-point energy": 4.9, "heating to 298 K": -3.9}, "PBE0-D3(BJ)_entropy_at_298_K_J_per_mol_K": 38, "ωB97M-V_Gibbs_energy_at_1_bar_kJ_per_mol": {"298 K": -6, "500 K": -16, "700 K": -26}, "D3(BJ)_dispersion's_part_of_PBE0's_value_kJ_per_mol": 15.6}, "barrier": {"path": "One step, in the reactant's spin, in which one molecule of the co-reactant binds to the centre, and passes a hydrogen to the leaving ligand's donor atom. No other mechanism was searched, and one may be faster. Any complex of the two reactants isn't calculated here. Where a Lewis acid meets a base such as NH3 or H2O, the barrier from their complex can be higher by 100 kJ/mol or more.", "search": "It's the lowest found in 48 tries with the learned potential OrbMol-v2, refined in PBE0-D3(BJ). Only the potential's own saddle, which lies close by, was followed downhill to both sides.", "check_against_measurements": "This kind of step is unchecked, as the check had no such case. A check on 9 measured activation energies (of β-hydride elimination from alkyls of B, Al and Ga, and of the decay of SiH4, Si2H6 and GeH4) missed its marks, as only 5 gave a saddle in PBE0. With ωB97M-V added for such saddles, 9 of the same cases give one, and ωB97M-V is off by a mean of 10 kJ/mol (6.3%), and most on Si2H6, whose saddle lies under its products. Its changes between like molecules are 83% off, and too few are clear for a verdict.", "from_the_separate_reactants_to_the_saddle_without_tunnelling": {"enthalpy_at_298_K_kJ_per_mol": {"ωB97M-V": 78.6, "PBE0-D3(BJ)": 65.4, "r²SCAN-D4": 59.8, "ωB97M(2)": 79.4, "CCSD(T)": 76.9}, "agreement": "The 5 values agree on its sign. They span 20 kJ/mol, or 25% of ωB97M-V's.", "its_parts_kJ_per_mol": {"ωB97M-V electronic energy": 85.6, "spin–orbit shift": 0.2, "PBE0-D3(BJ) zero-point energy": -2.0, "heating to 298 K": -5.2}, "PBE0-D3(BJ)_entropy_at_298_K_J_per_mol_K": -165, "ωB97M-V_Gibbs_energy_at_1_bar_kJ_per_mol": {"298 K": 128, "500 K": 160, "700 K": 192}, "D3(BJ)_dispersion's_part_of_PBE0's_value_kJ_per_mol": -14.0}, "saddle_in_PBE0-D3(BJ)": {"imaginary_wavenumber_cm⁻¹": 972, "breaking": [{"bond": "N–H", "length_Å": 1.387, "order": 0.38}, {"bond": "Sb–N", "length_Å": 2.219, "order": 0.54}], "forming": [{"bond": "N–H", "length_Å": 1.199, "order": 0.5}, {"bond": "Sb–N", "length_Å": 2.452, "order": 0.36}], "moving_hydrogen's_intrinsic_charge_e": 0.29, "centre's_intrinsic_charge_e": 1.12, "atoms_Å": "Sb 0.000 0.000 0.000; C -1.664 3.014 -2.140; C -1.591 1.494 -2.081; N -1.688 0.930 -0.760; C -2.979 1.061 -0.146; H -1.595 3.367 -3.172; H -0.846 3.461 -1.571; H -2.604 3.386 -1.726; H -2.382 1.078 -2.727; H -0.640 1.174 -2.525; H -3.024 0.457 0.761; H -3.779 0.707 -0.817; H -3.231 2.095 0.130; C 0.976 3.526 2.548; C 0.494 2.688 1.379; N 0.049 1.353 1.758; C -1.085 1.349 2.663; H 1.772 3.011 3.091; H 0.171 3.746 3.250; H 1.370 4.478 2.189; H 1.310 2.571 0.658; H -0.318 3.200 0.849; H -1.858 2.044 2.323; H -1.522 0.352 2.699; H -0.785 1.635 3.675; C 0.086 -3.433 1.696; C -0.750 -2.203 2.025; N -1.168 -1.406 0.894; C -2.132 -2.077 0.051; H -0.463 -4.135 1.067; H 0.368 -3.963 2.609; H 0.997 -3.145 1.169; H -0.203 -1.570 2.725; H -1.658 -2.524 2.558; H -3.039 -2.309 0.626; H -1.764 -3.019 -0.376; H -2.421 -1.430 -0.777; N 1.743 -0.444 1.666; H 0.964 0.636 2.054; H 1.848 -1.262 2.252; H 2.651 -0.262 1.255"}}, "rates": {"method": "Transition-state theory for this one path, with no tunnelling or recrossing, for a free precursor molecule in 100 Pa of the co-reactant. It's capped where the step or its reverse would outrun the collisions of hard spheres 5 Å across. Where the two bind by over about 90 kJ/mol, most of the precursor can be held as their complex, and reacts more slowly than this. It's the forward rate alone, in the high-pressure limit, so a small molecule at a reactor's pressure can be far slower, and a surface far faster. The rates aren't checked against measurements, and an error of 10 kJ/mol changes one 8-fold at 300 °C. The methods share their entropies, whose error can be tenfold too, and isn't in the spread.", "200 °C": {"log10_of_the_rate_per_s": {"ωB97M-V": -7.2, "PBE0-D3(BJ)": -5.8, "r²SCAN-D4": -5.2, "ωB97M(2)": -7.3, "CCSD(T)": -7.0}, "spread_across_methods_in_powers_of_ten": 2.2, "in_ωB97M-V": {"set_by": "the saddle", "ΔH_kJ_per_mol": 79, "log10_of_the_prefactor_of_exp(−ΔH/RT)_per_s": 1.5}}, "300 °C": {"log10_of_the_rate_per_s": {"ωB97M-V": -5.6, "PBE0-D3(BJ)": -4.4, "r²SCAN-D4": -3.9, "ωB97M(2)": -5.7, "CCSD(T)": -5.4}, "spread_across_methods_in_powers_of_ten": 1.8, "in_ωB97M-V": {"set_by": "the saddle", "ΔH_kJ_per_mol": 80, "log10_of_the_prefactor_of_exp(−ΔH/RT)_per_s": 1.7}}, "400 °C": {"log10_of_the_rate_per_s": {"ωB97M-V": -4.4, "PBE0-D3(BJ)": -3.4, "r²SCAN-D4": -3.0, "ωB97M(2)": -4.5, "CCSD(T)": -4.3}, "spread_across_methods_in_powers_of_ten": 1.5, "in_ωB97M-V": {"set_by": "the saddle", "ΔH_kJ_per_mol": 81, "log10_of_the_prefactor_of_exp(−ΔH/RT)_per_s": 1.9}}}, "species": [{"species": "Sb(NEtMe)3", "name": "tris(ethylmethylamido)antimony", "formula": "C9H24N3Sb", "spin": "singlet", "starts_relaxed": {"by the learned potential": 68, "by DFT, until clearly higher": 2}, "in_PBE0-D3(BJ)": {"bonds_to_the_centre": [{"ligand": "NEtMe", "count": 2, "distances_Å": {"Sb–N": 2.021}, "bond_order": 0.84, "relaxed_force_constant_N_per_m": 264, "ligand's_intrinsic_charge_e": -0.36}, {"ligand": "NEtMe", "count": 1, "distances_Å": {"Sb–N": 2.042}, "bond_order": 0.79, "relaxed_force_constant_N_per_m": 249, "ligand's_intrinsic_charge_e": -0.37}], "angles_degrees": {"N–Sb–N": [91, 93, 107]}, "centre's_charge_e": {"intrinsic": 1.1, "Bader": 1.61}, "dipole_moment_D": 0.26, "highest_filled_level_eV": -5.73, "orbital_gap_eV": 5.43, "zero_point_energy_kJ_per_mol": 868.6, "entropy_at_298_K_J_per_mol_K": 590, "strongest_harmonic_infrared_bands_[cm⁻¹,km/mol]": [[896, 113], [1015, 236], [2939, 116], [2957, 132], [2978, 211]], "atoms_Å": "Sb 0.000 0.000 0.000; C -2.350 2.516 -1.592; C -2.017 1.064 -1.909; N -1.862 0.204 -0.759; C -3.071 -0.069 -0.028; H -2.455 3.099 -2.511; H -1.561 2.969 -0.988; H -3.287 2.602 -1.039; H -2.799 0.647 -2.560; H -1.090 1.033 -2.492; H -2.861 -0.765 0.784; H -3.816 -0.536 -0.687; H -3.535 0.825 0.408; C -1.911 2.292 2.656; C -0.979 1.089 2.692; N 0.058 1.097 1.690; C 1.037 2.145 1.816; H -2.387 2.380 1.678; H -1.377 3.223 2.855; H -2.693 2.193 3.411; H -1.561 0.172 2.568; H -0.515 1.025 3.689; H 1.527 2.108 2.799; H 1.817 2.029 1.059; H 0.620 3.154 1.696; C -0.469 -2.801 3.215; C 0.299 -2.102 2.105; N -0.553 -1.687 1.008; C -1.005 -2.787 0.185; H -1.253 -2.150 3.606; H 0.202 -3.064 4.036; H -0.937 -3.723 2.866; H 1.105 -2.768 1.753; H 0.781 -1.212 2.519; H -1.695 -3.434 0.737; H -0.179 -3.420 -0.175; H -1.546 -2.407 -0.683"}}, {"species": "NH3", "name": "ammonia", "formula": "H3N", "smiles": "N", "spin": "singlet"}, {"species": "Sb(NH2)(NEtMe)2", "name": "amidobis(ethylmethylamido)antimony", "formula": "C6H18N3Sb", "spin": "singlet", "starts_relaxed": {"by the learned potential": 40, "by DFT, until clearly higher": 3}, "in_PBE0-D3(BJ)": {"bonds_to_the_centre": [{"ligand": "NH2", "count": 1, "distances_Å": {"Sb–N": 2.029}, "bond_order": 0.86, "relaxed_force_constant_N_per_m": 240, "ligand's_intrinsic_charge_e": -0.38}, {"ligand": "NEtMe", "count": 1, "distances_Å": {"Sb–N": 2.023}, "bond_order": 0.84, "relaxed_force_constant_N_per_m": 257, "ligand's_intrinsic_charge_e": -0.37}, {"ligand": "NEtMe", "count": 1, "distances_Å": {"Sb–N": 2.038}, "bond_order": 0.81, "relaxed_force_constant_N_per_m": 255, "ligand's_intrinsic_charge_e": -0.37}], "angles_degrees": {"N–Sb–N": [89, 92, 105]}, "centre's_charge_e": {"intrinsic": 1.12, "Bader": 1.6}, "dipole_moment_D": 0.9, "highest_filled_level_eV": -5.83, "orbital_gap_eV": 5.31, "zero_point_energy_kJ_per_mol": 646.3, "entropy_at_298_K_J_per_mol_K": 512, "strongest_harmonic_infrared_bands_[cm⁻¹,km/mol]": [[502, 180], [1015, 116], [2944, 208], [2957, 227], [3126, 114]], "atoms_Å": "Sb 0.000 0.000 0.000; N 0.727 0.091 -1.892; H 0.050 -0.129 -2.609; H 1.559 -0.467 -2.040; C 2.067 -3.476 1.363; C 1.519 -2.606 0.242; N 0.304 -1.908 0.599; C -0.855 -2.754 0.743; H 3.003 -3.946 1.056; H 1.373 -4.273 1.635; H 2.259 -2.876 2.255; H 2.273 -1.858 -0.019; H 1.357 -3.232 -0.651; H -1.751 -2.148 0.905; H -0.764 -3.424 1.604; H -1.035 -3.382 -0.144; C 3.499 0.077 2.452; C 2.046 0.380 2.125; N 1.823 0.577 0.705; C 2.320 1.849 0.223; H 3.834 -0.812 1.914; H 4.158 0.903 2.180; H 3.619 -0.102 3.523; H 1.724 1.262 2.704; H 1.431 -0.461 2.456; H 2.037 1.990 -0.821; H 3.413 1.880 0.268; H 1.944 2.704 0.808"}}, {"species": "HNEtMe", "name": "ethylmethylamine", "formula": "C3H9N", "smiles": "CCNC", "spin": "singlet"}], "run_times": ["search over shapes, conformers and spins, with the learned potential OrbMol-v2, 4 runs (4 to 37 atoms): 11 to 839 s each on 4 vCPUs (AMD EPYC, Intel Xeon).", "PBE0-D3(BJ) relaxations and vibrations, in the DFT code, 2 runs (28 to 37 atoms): 448 to 601 s each on 16 vCPUs (AMD EPYC).", "single points in four functionals, with PBE0's charges and bond orders, in the DFT code, 3 runs (28 to 41 atoms): 130 to 350 s each on 16 vCPUs (AMD EPYC).", "PBE0-D3(BJ) relaxations and vibrations, in the DFT code, 2 runs (4 to 13 atoms): 7 to 25 s each on 4 vCPUs (AMD EPYC).", "single points in four functionals, with PBE0's charges and bond orders, in the DFT code, 2 runs (4 to 13 atoms): 15 to 39 s each on 4 vCPUs (AMD EPYC).", "PBE0 single points without and with spin–orbit coupling, in the DFT code, 2 runs (37 to 41 atoms): 26 to 44 s each on 16 vCPUs (AMD EPYC).", "CCSD(T) in a triple-zeta basis, and MP2 in a quadruple-zeta one, in the DFT code, 3 runs (28 to 41 atoms): 40 to 113 s each on one H200.", "PBE0 single points without and with spin–orbit coupling, in the DFT code, 2 runs (4 to 13 atoms): 3 to 6 s each on 4 vCPUs (AMD EPYC).", "CCSD(T) in a triple-zeta basis, and MP2 in a quadruple-zeta one, in the DFT code (4 atoms): 3 s on 4 vCPUs (AMD EPYC).", "PBE0 single points without and with spin–orbit coupling, in the DFT code (28 atoms): 23 s on 8 vCPUs (AMD EPYC).", "CCSD(T) in a triple-zeta basis, and MP2 in a quadruple-zeta one, in the DFT code (13 atoms): 26 s on 8 vCPUs (AMD EPYC).", "search for the saddle point, with the learned potential OrbMol-v2 (41 atoms): 2,237 s on 4 vCPUs (AMD EPYC).", "PBE0-D3(BJ) saddle search and vibrations, in the DFT code (41 atoms): 455 s on 16 vCPUs (AMD EPYC)."]}